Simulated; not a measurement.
{"title": "Solution and diffusion of N in amorphous WSi₂", "host": "amorphous WSi₂", "guest": "N", "method": "Plane-wave PAW DFT in VASP 6.6.1, as means over periodic cells of 100 to 120 atoms that learned potentials quenched. The learned potential PET-MAD-S 1.6 mapped the guest's sites and hops. r²SCAN chose among them, and relaxed the lowest site and the highest saddle. PBEsol and RPBE are single points on those structures, scaled to their own volumes of the host, and may themselves prefer others. The searches, relaxations and vibrations used 400 eV, the k-point (¼, ¼, ¼), Gaussian smearing of 0.15 eV and, for most elements, cheaper PAW files. The final single points used 500 eV, a shifted 2×2×2 mesh and smearing of 0.1 eV, extrapolated to none, with the files N_GW_new, Si, W_sv. Atoms were moved without spin. r²SCAN's final run was repeated from starting moments for the glass alone, and for another structure if that or a rough test of its own gained over 0.01 eV. The lower counts, and the other methods have no spin. r²SCAN favours moments, so a few μB in a cell needn't mean that the real glass is magnetic. The potential's own forces on the glass alone were subtracted from it, and we added weak springs against the glass's rearrangements, which it puts too low. Sites and tops were ranked by DFT's single points, less the potential's estimate of their further relaxation, and it also chose the steps of DFT's relaxations. The highest saddle was converged on DFT's forces, has a negative curvature along its mode, and was relaxed to both sides. The energies of the other sites and tops are r²SCAN's single points at structures that the potential relaxed, and so are too high, and can lie over the converged saddle. The chain's neighbours and jumps are all the potential's, and its sample of places is spread evenly over the potential's ranking.", "lab_check": "This sort of case hasn't been checked against measurements. For H in metallic glasses, the same calculation mostly gave barriers that were too high, by 30 to 80%, and too low a D.", "known_errors": "Six cells with H, O or F were repeated in r²SCAN in four ways: on a 3×3×3 mesh, at 600 eV with more exact PAW files, relaxed on the final settings, and in a second program (our DFT code). The activation energy of diffusion moved by at most 0.08 eV or 6%, and the solution energy by at most 0.03 eV or 14% for H, and 0.11 eV or 3% for O and F. The search can err by more. A harder map, from another seed, changed neither energy in three cells with H. In six with O or F it left the solution energy alone, and changed the activation energy by −7 to +3%, or once by −13% through a fall of the glass's own. In three with Cl it moved the solution energy by −0.9 to +0.2 eV (up to 70%), and the activation energy by −8 to +39%. Relaxing four more sites in DFT gave a lower total energy in 2 of 12 cells with O or F, by 8 and 24% of the activation energy, perhaps through falls of the glass's own. No other guest had these tests. They came before a further search, with the guest in each host atom's place, which a cell names if it had it. Between the cells of one glass, the activation energy of diffusion has a standard deviation of about 15%. The solution energy's is 0.06 eV for H in alloys and 0.2 eV in nitrides and carbides (of a typical 0.4 eV), 0.2 to 0.3 eV for N, O and F (about 10%), 0.3 to 0.4 eV for B, C and Cl (35 to 50%), and 0.2, 0.45 and 0.7 eV for He, S and Ar (about 20%). Br's is 0.7 eV, as large as its typical value. A smaller difference between two hosts may be chance.", "the_host": {"cells": "3 periodic cells with no surface, chosen from four or five for a low energy and no strong Bragg peak, though so small a cell can be partly ordered or demixed. Learned potentials quenched them from the melt (NEP89, under 1 GPa, at about 2 and 10 K/ps). The learned PET-MAD-S 1.6 annealed each briefly and kept whichever of 580 or more local disturbances, swaps of unlike atoms among them, lowered it, and r²SCAN relaxed it to about zero stress, in our DFT code, which also gave its density and modulus. Such a glass can still settle further, and a deposited film can be more porous, less pure or crystalline.", "atoms_in_a_cell": {"Si": 72, "W": 36}, "density_g_cm3": 9.02, "rough_bulk_modulus_GPa": 180.0}, "definitions": "The guest is one added, neutral atom in a cell of fixed size. No atom is taken out, so a slow reaction with the film could end lower. Its solution energy is that of the lowest site found, over the glass and one atom's share of N₂ gas, in the same method. The activation energy of permeation is that of the highest saddle on the lowest chain of hops found that repeats without end, in whichever direction is easiest, from the same zero, and can be negative. That of diffusion is the difference of the two. Both are for a dilute guest that has found the lowest site, with no pores, surfaces or other guests, and none of the three includes vibrations. A chain restores the glass once in each period, so any easier way that leaves it changed, as by trading places with its atoms, is missed. Sites at which the potential shows that the glass has had a fall of its own aren't used. Where DFT still finds that the glass's moves at the site or the saddle lower it without the guest, that energy counts from the lower glass. The guest's own damage can hide such a fall, and none is taken out of the total energies of the chain and the other places. Vibrations are the guest's own, harmonic, with the host held, and at the saddle the two highest count. All three can be real there, since the unstable mode also moves the host. A zero-point term is to be added to its energy. D can be off by several orders of magnitude, and by most when cold. It's the chain's mean squared jump times the quantum harmonic rate from the lowest site over the highest saddle, with no tunnelling, no other sites filled and no other saddles. Its mean over the cells is geometric. A partial volume comes from the rise in pressure and the host's rough bulk modulus, and so does the estimated change at a relaxed volume, which isn't included in any value. Neighbours are at most 15% farther than the nearest atom, or 28% once each distance is divided by the sum of the two covalent radii. atoms_near gives the x, y and z from the guest, in Å, of the atoms within 3.4 Å. Charges are Bader's.", "means_over_the_cells": {"solution_energy_eV": {"r²SCAN": -0.88, "PBEsol": -0.89, "RPBE": -0.31}, "activation_energy_of_permeation_eV": {"r²SCAN": 1.34, "PBEsol": 1.04, "RPBE": 1.62}, "activation_energy_of_diffusion_eV": {"r²SCAN": 2.23, "PBEsol": 1.93, "RPBE": 1.93}, "zero-point_terms_eV": {"r²SCAN": {"solution_energy": 0.03, "activation_energy_of_permeation": 0.0, "activation_energy_of_diffusion": -0.04}}, "log10_of_D_in_m²_per_s": {"25 °C": {"r²SCAN": -44.1, "PBEsol": -39.1, "RPBE": -39.2, "spread": 5.0}, "100 °C": {"r²SCAN": -36.6, "PBEsol": -32.6, "RPBE": -32.6, "spread": 4.0}, "400 °C": {"r²SCAN": -23.3, "PBEsol": -21.0, "RPBE": -21.1, "spread": 2.2}}, "log10_of_the_ideal_gas's_pressure_in_bar_that_half_fills_the_lowest_site": {"25 °C": {"r²SCAN": -20.5, "PBEsol": -20.5, "RPBE": -1.2, "spread": 19.3}, "100 °C": {"r²SCAN": -14.5, "PBEsol": -14.5, "RPBE": 0.9, "spread": 15.4}, "400 °C": {"r²SCAN": -3.9, "PBEsol": -3.9, "RPBE": 4.6, "spread": 8.6}}}, "methods_agree_on_the_sign_of": {"solution_energy": true, "activation_energy_of_permeation": true}, "methods'_spread_as_a_%_of_the_activation_energy_of_diffusion": 13, "by_cell": {"cell 1": {"search": "On the potential, 220 starts, 100 shakes of the lower sites and 876 rough paths gave sites at 212 places over 1 Å apart, and 105 saddles. No saddles were found to join 23 of the paths that were refined, which count by their highest points. In its further search for the lowest site, 540 starts had the guest in a host atom's place, and that atom in a hole beside it.", "solution_energy_eV": {"r²SCAN": -0.92, "PBEsol": -1.04, "RPBE": -0.36}, "activation_energy_of_permeation_eV": {"r²SCAN": 1.53, "PBEsol": 1.19, "RPBE": 1.75}, "activation_energy_of_diffusion_eV": {"r²SCAN": 2.45, "PBEsol": 2.23, "RPBE": 2.11}, "r²SCAN": {"lowest_site": {"neighbours_Å": "Si 1.87, Si 1.87, Si 1.92, W 2.16, W 2.17", "charge_e": -2.12, "cell's_moment_μB": {"with_the_guest": 0.0, "glass_alone": 0.0}, "wavenumbers_per_cm": "502, 588, 640", "partial_volume_Å³": 6.2, "estimated_change_at_a_relaxed_volume_eV": -0.02, "host's_largest_move_Å": "Si 0.30", "without_the_guest": "the glass relaxes back", "atoms_near": "Si 0.49 0.60 -1.70; Si -0.15 -1.86 0.20; Si 1.35 0.09 1.36; W -2.08 -0.39 -0.43; W -0.64 1.64 1.26; Si 2.29 -1.00 -1.22; Si 1.58 2.38 0.22; Si -0.84 -1.55 -2.29; Si -1.95 1.94 -1.33; Si -1.92 -0.22 2.45"}, "highest_saddle": {"neighbours_Å": "Si 1.75, Si 1.77, W 1.98", "charge_e": -1.96, "cell's_moment_μB": {"with_the_guest": 0.0, "glass_alone": 0.0}, "wavenumbers_per_cm": "273, 465, 749", "partial_volume_Å³": 6.7, "estimated_change_at_a_relaxed_volume_eV": -0.02, "host's_largest_move_Å": "Si 0.61", "without_the_guest": "the glass relaxes back", "atoms_near": "Si 0.27 0.58 1.63; Si -0.99 -1.44 -0.26; W -0.87 0.90 -1.54; Si 1.93 -1.20 0.86; Si 1.12 2.30 -0.30; Si 1.57 -0.11 -2.32; W -0.53 -1.78 2.28; Si -2.86 1.26 0.15; W 2.72 1.23 1.44; Si -2.84 -1.12 1.39; W -0.45 -1.80 -2.82"}, "total_energies_over_the_lowest_site's_on_the_searches'_settings_eV": {"an_even_sample_of_the_places": [["3 Si, 1 W", 0.86], ["4 Si, 1 W", 1.22], ["2 Si, 2 W", 1.53], ["2 Si, 3 W", 1.81], ["4 Si, 1 W", 1.57], ["2 Si, 2 W", 1.8], ["3 Si, 2 W", 2.22], ["3 Si, 1 W", 2.32], ["2 Si, 2 W", 2.56], ["2 Si, 2 W", 2.99]], "one_period_of_the_chain": [{"from": "2 Si, 1 W", "site_eV": 2.51, "jump_Å": 1.0, "through": "2 Si, 1 W", "converged_saddle_eV": 2.42}, {"from": "3 Si, 2 W", "site_eV": 1.94, "jump_Å": 1.6, "through": "2 Si, 2 W", "converged_saddle_eV": 2.35}, {"from": "3 Si, 2 W", "site_eV": 2.01, "jump_Å": 1.2, "through": "3 Si, 2 W", "top_eV": 2.54}, {"from": "3 Si, 2 W", "site_eV": 2.43, "jump_Å": 0.2, "through": "3 Si, 2 W", "top_eV": 2.4}, {"from": "3 Si, 2 W", "site_eV": 2.01, "jump_Å": 1.3, "through": "3 Si, 1 W", "top_eV": 2.04}, {"from": "3 Si, 1 W", "site_eV": 1.48, "jump_Å": 1.2, "through": "3 Si, 2 W", "top_eV": 1.87}, {"from": "3 Si, 1 W", "site_eV": 0.99, "jump_Å": 1.2, "saddle": "none on the potential"}, {"from": "3 Si, 2 W", "site_eV": 2.49, "jump_Å": 0.9, "through": "3 Si, 2 W", "top_eV": 2.53}, {"from": "3 Si, 1 W", "site_eV": 1.66, "jump_Å": 1.7, "through": "2 Si, 1 W", "top_eV": 2.34}, {"from": "3 Si, 1 W", "site_eV": 1.65, "jump_Å": 1.0, "through": "3 Si, 1 W", "top_eV": 1.78}, {"from": "2 Si, 2 W", "site_eV": 1.24, "jump_Å": 1.3, "through": "3 Si, 3 W", "top_eV": 2.07}, {"from": "3 Si, 1 W", "site_eV": 1.72, "jump_Å": 1.6, "through": "2 Si, 1 W", "rough_path's_top_eV": 2.19}, {"from": "3 Si, 1 W", "site_eV": 0.83, "jump_Å": 1.8, "through": "2 Si, 1 W", "rough_path's_top_eV": 1.5}, {"from": "4 Si", "site_eV": 1.26, "jump_Å": 1.9, "through": "4 Si, 1 W", "rough_path's_top_eV": 2.05}, {"from": "2 Si, 1 W", "site_eV": 1.41, "jump_Å": 1.3, "through": "2 Si, 1 W", "top_eV": 2.21}, {"from": "2 Si, 2 W", "site_eV": 2.16, "jump_Å": 0.3, "through": "2 Si, 2 W", "top_eV": 2.23}, {"from": "2 Si, 2 W", "site_eV": 2.06, "jump_Å": 0.1, "through": "2 Si, 2 W", "top_eV": 2.03}, {"from": "2 Si, 2 W", "site_eV": 1.82, "jump_Å": 0.0, "through": "2 Si, 2 W", "top_eV": 1.96}, {"from": "2 Si, 2 W", "site_eV": 1.58, "jump_Å": 1.7, "through": "1 Si, 2 W", "top_eV": 2.64}, {"from": "3 Si, 2 W", "site_eV": 1.8, "jump_Å": 0.3, "through": "2 Si, 2 W", "top_eV": 2.42}, {"from": "3 Si, 2 W", "site_eV": 2.15, "jump_Å": 1.3, "through": "2 Si, 2 W", "top_eV": 2.28}, {"from": "2 Si, 2 W", "site_eV": 2.07, "jump_Å": 1.1, "through": "1 Si, 2 W", "top_eV": 2.58}, {"from": "2 Si, 2 W", "site_eV": 1.62, "jump_Å": 1.1, "through": "2 Si, 2 W", "top_eV": 1.48}, {"from": "3 Si, 1 W", "site_eV": 0.66, "jump_Å": 0.1, "saddle": "none on the potential"}, {"from": "3 Si, 1 W", "site_eV": 1.0, "jump_Å": 0.2, "through": "3 Si, 1 W", "top_eV": 2.03}, {"from": "3 Si, 1 W", "site_eV": 1.98, "jump_Å": 1.5, "through": "2 Si, 1 W", "rough_path's_top_eV": 2.09}, {"from": "2 Si, 1 W", "site_eV": 1.18, "jump_Å": 0.1, "through": "2 Si, 1 W", "top_eV": 1.49}, {"from": "2 Si, 1 W", "site_eV": 0.98, "jump_Å": 2.2, "through": "2 Si, 1 W", "rough_path's_top_eV": 2.15}, {"from": "3 Si, 1 W", "site_eV": 1.11, "jump_Å": 1.2, "through": "2 Si, 1 W", "top_eV": 1.75}, {"from": "3 Si, 1 W", "site_eV": 0.83, "jump_Å": 0.9, "through": "2 Si, 1 W", "top_eV": 1.68}, {"from": "2 Si, 2 W", "site_eV": 1.27, "jump_Å": 1.8, "through": "2 Si, 3 W", "top_eV": 2.11}, {"from": "3 Si, 2 W", "site_eV": 1.7, "jump_Å": 0.1, "through": "3 Si, 2 W", "top_eV": 1.72}, {"from": "3 Si, 2 W", "site_eV": 1.73, "jump_Å": 0.4, "through": "3 Si, 1 W", "top_eV": 1.86}, {"from": "3 Si, 1 W", "site_eV": 2.01, "jump_Å": 0.8, "through": "3 Si, 1 W", "top_eV": 2.53}]}}}, "cell 2": {"search": "On the potential, 220 starts, 100 shakes of the lower sites and 872 rough paths gave sites at 210 places over 1 Å apart, and 87 saddles. No saddles were found to join 24 of the paths that were refined, which count by their highest points. In its further search for the lowest site, 540 starts had the guest in a host atom's place, and that atom in a hole beside it.", "solution_energy_eV": {"r²SCAN": -1.1, "PBEsol": -1.0, "RPBE": -0.51}, "activation_energy_of_permeation_eV": {"r²SCAN": 1.22, "PBEsol": 0.99, "RPBE": 1.61}, "activation_energy_of_diffusion_eV": {"r²SCAN": 2.32, "PBEsol": 1.99, "RPBE": 2.11}, "r²SCAN": {"lowest_site": {"neighbours_Å": "Si 1.72, Si 1.74, Si 1.76", "charge_e": -2.3, "cell's_moment_μB": {"with_the_guest": 0.0, "glass_alone": 0.0}, "wavenumbers_per_cm": "326, 757, 803", "partial_volume_Å³": 7.4, "estimated_change_at_a_relaxed_volume_eV": -0.04, "host's_largest_move_Å": "Si 0.39", "without_the_guest": "the glass relaxes back", "atoms_near": "Si -1.01 1.13 0.82; Si -0.44 -1.67 -0.21; Si 1.67 0.55 -0.12; Si -0.24 2.16 -1.62; Si 0.63 -0.98 -2.52; Si 1.58 0.75 2.18; Si 2.31 -1.71 0.26; Si -2.60 -0.08 -1.45"}, "highest_saddle": {"neighbours_Å": "Si 1.79, Si 1.83, W 2.13, W 2.16", "charge_e": -1.98, "cell's_moment_μB": {"with_the_guest": 0.0, "glass_alone": 0.0}, "wavenumbers_per_cm": "81, 594, 694", "partial_volume_Å³": 6.5, "estimated_change_at_a_relaxed_volume_eV": -0.03, "host's_largest_move_Å": "Si 0.82", "without_the_guest": "the glass relaxes back", "atoms_near": "Si -0.22 1.38 1.11; Si -0.54 -0.03 -1.75; W 0.20 -1.89 0.97; W 1.87 -0.49 -0.96; Si -2.00 -0.92 -0.03; Si 1.77 1.99 -0.41; Si 2.35 -0.66 1.70; W 0.37 0.05 3.24; W 0.42 2.14 -2.58; Si -1.76 -1.28 2.59"}, "total_energies_over_the_lowest_site's_on_the_searches'_settings_eV": {"an_even_sample_of_the_places": [["3 Si, 1 W", 0.97], ["4 Si, 1 W", 1.26], ["3 Si, 1 W", 1.83], ["1 Si, 3 W", 1.82], ["2 Si, 3 W", 2.21], ["2 Si, 2 W", 2.19], ["1 Si, 3 W", 2.25], ["2 Si, 2 W", 2.27], ["2 Si, 2 W", 2.46], ["1 Si, 3 W", 3.06]], "one_period_of_the_chain": [{"from": "3 Si, 1 W", "site_eV": 1.65, "jump_Å": 1.1, "through": "2 Si, 2 W", "converged_saddle_eV": 2.38}, {"from": "2 Si, 2 W", "site_eV": 2.58, "jump_Å": 1.1, "through": "3 Si, 2 W", "converged_saddle_eV": 2.29}, {"from": "3 Si, 2 W", "site_eV": 2.07, "jump_Å": 1.1, "through": "2 Si, 1 W", "top_eV": 2.05}, {"from": "3 Si, 1 W", "site_eV": 1.54, "jump_Å": 0.3, "through": "3 Si, 1 W", "top_eV": 1.8}, {"from": "3 Si, 1 W", "site_eV": 1.5, "jump_Å": 1.5, "through": "3 Si", "top_eV": 2.17}, {"from": "4 Si, 1 W", "site_eV": 1.57, "jump_Å": 1.1, "through": "2 Si, 1 W", "top_eV": 1.71}, {"from": "2 Si, 1 W", "site_eV": 1.45, "jump_Å": 0.5, "through": "2 Si, 1 W", "top_eV": 1.39}, {"from": "3 Si, 1 W", "site_eV": 1.21, "jump_Å": 1.2, "through": "3 Si, 1 W", "top_eV": 2.16}, {"from": "2 Si, 1 W", "site_eV": 1.55, "jump_Å": 0.3, "saddle": "none on the potential"}, {"from": "3 Si, 1 W", "site_eV": 1.66, "jump_Å": 1.3, "through": "2 Si, 1 W", "top_eV": 2.61}, {"from": "2 Si, 2 W", "site_eV": 2.05, "jump_Å": 0.3, "through": "2 Si, 2 W", "top_eV": 1.89}, {"from": "2 Si, 2 W", "site_eV": 1.89, "jump_Å": 1.0, "through": "2 Si, 2 W", "top_eV": 1.99}, {"from": "3 Si, 1 W", "site_eV": 0.81, "jump_Å": 1.0, "through": "4 Si, 1 W", "top_eV": 1.32}, {"from": "3 Si", "site_eV": 0.63, "jump_Å": 0.6, "through": "3 Si, 1 W", "top_eV": 1.36}, {"from": "3 Si, 1 W", "site_eV": 1.32, "jump_Å": 0.7, "through": "2 Si, 1 W", "top_eV": 1.4}, {"from": "3 Si, 1 W", "site_eV": 1.19, "jump_Å": 1.3, "through": "2 Si, 1 W", "top_eV": 1.63}, {"from": "3 Si, 1 W", "site_eV": 1.47, "jump_Å": 2.6, "through": "2 Si, 1 W", "rough_path's_top_eV": 1.89}, {"from": "3 Si, 1 W", "site_eV": 1.03, "jump_Å": 2.7, "through": "2 Si, 1 W", "rough_path's_top_eV": 1.43}, {"from": "4 Si", "site_eV": 0.36, "jump_Å": 1.7, "through": "3 Si", "top_eV": 1.85}, {"from": "3 Si, 1 W", "site_eV": 0.95, "jump_Å": 0.8, "saddle": "none on the potential"}, {"from": "2 Si, 1 W", "site_eV": 1.37, "jump_Å": 1.0, "saddle": "none on the potential"}, {"from": "2 Si, 1 W", "site_eV": 1.17, "jump_Å": 1.4, "through": "2 Si", "rough_path's_top_eV": 1.49}, {"from": "4 Si", "site_eV": 0.13, "jump_Å": 1.9, "through": "3 Si, 1 W", "rough_path's_top_eV": 2.0}, {"from": "3 Si, 1 W", "site_eV": 1.35, "jump_Å": 0.6, "through": "2 Si, 1 W", "top_eV": 1.78}, {"from": "3 Si, 1 W", "site_eV": 1.74, "jump_Å": 0.4, "saddle": "none on the potential"}, {"from": "3 Si, 2 W", "site_eV": 1.82, "jump_Å": 0.9, "through": "3 Si, 2 W", "top_eV": 1.9}, {"from": "3 Si, 1 W", "site_eV": 1.9, "jump_Å": 1.5, "through": "3 Si, 2 W", "top_eV": 1.99}]}}}, "cell 3": {"search": "On the potential, 220 starts, 100 shakes of the lower sites and 822 rough paths gave sites at 211 places over 1 Å apart, and 49 saddles. No saddles were found to join 18 of the paths that were refined, which count by their highest points. In its further search for the lowest site, 540 starts had the guest in a host atom's place, and that atom in a hole beside it.", "solution_energy_eV": {"r²SCAN": -0.63, "PBEsol": -0.61, "RPBE": -0.07}, "activation_energy_of_permeation_eV": {"r²SCAN": 1.28, "PBEsol": 0.95, "RPBE": 1.5}, "activation_energy_of_diffusion_eV": {"r²SCAN": 1.91, "PBEsol": 1.56, "RPBE": 1.58}, "r²SCAN": {"lowest_site": {"neighbours_Å": "Si 1.78, Si 1.80, Si 1.81, W 2.24", "charge_e": -2.24, "cell's_moment_μB": {"with_the_guest": 0.0, "glass_alone": 0.0}, "wavenumbers_per_cm": "447, 620, 697", "partial_volume_Å³": 6.8, "estimated_change_at_a_relaxed_volume_eV": -0.03, "host's_largest_move_Å": "Si 0.54", "without_the_guest": "the glass relaxes back", "atoms_near": "Si -1.08 -0.60 1.28; Si -0.92 1.51 -0.30; Si 1.05 -1.23 -0.80; W 2.03 0.76 0.57; Si -2.83 -0.35 -0.79; Si 2.20 -1.62 1.61; Si 0.30 -0.88 -3.09; Si 1.04 3.08 0.25; Si 2.07 1.92 -1.66; Si -0.64 1.90 -2.59; W 0.45 -0.56 3.27; Si -0.26 -2.77 1.85"}, "highest_saddle": {"neighbours_Å": "Si 1.79, Si 1.85, Si 1.99, W 2.35", "charge_e": -2.13, "cell's_moment_μB": {"with_the_guest": 0.0, "glass_alone": 0.0}, "wavenumbers_per_cm": "248, 478, 602", "partial_volume_Å³": 7.3, "estimated_change_at_a_relaxed_volume_eV": -0.03, "host's_largest_move_Å": "Si 0.89", "without_the_guest": "the glass relaxes back", "atoms_near": "Si -1.43 0.15 -1.06; Si 1.11 -1.27 -0.77; Si 1.57 1.18 -0.34; W 0.90 0.43 2.13; Si -1.31 1.69 1.15; Si -1.02 -1.37 2.18; Si 0.95 0.68 -2.71; Si 0.55 2.94 0.94; Si 1.57 -2.47 1.26; Si -1.95 -2.25 -1.42"}, "total_energies_over_the_lowest_site's_on_the_searches'_settings_eV": {"an_even_sample_of_the_places": [["3 Si, 1 W", 0.72], ["1 Si, 3 W", 1.16], ["2 Si, 2 W", 1.26], ["1 Si, 3 W", 1.72], ["2 Si, 2 W", 1.4], ["2 Si, 2 W", 2.03], ["3 Si, 1 W", 1.36], ["2 Si, 3 W", 2.55], ["2 Si, 2 W", 2.29], ["2 Si, 3 W", 2.75]], "one_period_of_the_chain": [{"from": "3 Si, 1 W", "site_eV": 0.3, "jump_Å": 1.6, "through": "3 Si, 1 W", "converged_saddle_eV": 1.95}, {"from": "3 Si, 1 W", "site_eV": 1.94, "jump_Å": 0.7, "through": "3 Si, 1 W", "top_eV": 1.89}, {"from": "4 Si", "site_eV": 0.52, "jump_Å": 0.2, "saddle": "none on the potential"}, {"from": "3 Si", "site_eV": 0.66, "jump_Å": 0.8, "through": "3 Si", "top_eV": 0.74}, {"from": "4 Si", "site_eV": 0.65, "jump_Å": 1.4, "through": "3 Si, 2 W", "top_eV": 1.98}, {"from": "2 Si, 2 W", "site_eV": 1.26, "jump_Å": 1.3, "through": "1 Si, 3 W", "top_eV": 1.85}, {"from": "1 Si, 4 W", "site_eV": 1.6, "jump_Å": 0.0, "saddle": "none on the potential"}, {"from": "1 Si, 4 W", "site_eV": 1.71, "jump_Å": 1.6, "through": "1 Si, 2 W", "top_eV": 1.83}, {"from": "2 Si, 2 W", "site_eV": 0.5, "jump_Å": 1.0, "through": "2 Si, 2 W", "top_eV": 1.64}, {"from": "2 Si, 2 W", "site_eV": 1.63, "jump_Å": 0.9, "through": "2 Si, 2 W", "rough_path's_top_eV": 1.62}, {"from": "2 Si, 2 W", "site_eV": 1.52, "jump_Å": 2.1, "through": "2 Si, 1 W", "rough_path's_top_eV": 1.7}, {"from": "4 Si", "site_eV": 0.48, "jump_Å": 0.7, "through": "3 Si", "top_eV": 0.7}, {"from": "4 Si", "site_eV": 0.72, "jump_Å": 0.9, "through": "3 Si", "top_eV": 1.02}, {"from": "3 Si, 1 W", "site_eV": 0.75, "jump_Å": 2.4, "through": "3 Si", "rough_path's_top_eV": 1.57}, {"from": "3 Si, 1 W", "site_eV": 0.7, "jump_Å": 0.8, "through": "3 Si, 1 W", "top_eV": 1.02}, {"from": "4 Si", "site_eV": 0.73, "jump_Å": 1.2, "through": "3 Si", "rough_path's_top_eV": 1.76}, {"from": "3 Si, 1 W", "site_eV": 1.41, "jump_Å": 1.1, "through": "3 Si, 1 W", "top_eV": 1.76}, {"from": "3 Si, 1 W", "site_eV": 1.6, "jump_Å": 0.1, "through": "3 Si, 1 W", "top_eV": 1.5}, {"from": "3 Si, 1 W", "site_eV": 1.34, "jump_Å": 1.4, "through": "2 Si, 1 W", "top_eV": 1.61}, {"from": "3 Si, 1 W", "site_eV": 0.68, "jump_Å": 0.9, "through": "2 Si, 1 W", "top_eV": 1.99}, {"from": "3 Si, 1 W", "site_eV": 2.03, "jump_Å": 0.6, "through": "2 Si, 1 W", "top_eV": 2.13}, {"from": "2 Si, 1 W", "site_eV": 2.0, "jump_Å": 1.2, "through": "2 Si, 2 W", "top_eV": 1.96}]}}}}, "run_times": ["r²SCAN relaxation of the glass alone, in VASP, 3 runs (108 atoms): 254 to 486 s each on 16 vCPUs (AMD EPYC).", "a map of the guest's sites and hops on the learned potential PET-MAD-S 1.6, 3 runs (109 atoms): 5,988 to 9,001 s each on 32 vCPUs (AMD EPYC).", "r²SCAN single points, relaxations and vibrations at the guest's sites, in VASP, 6 runs (109 atoms): 346 to 2,456 s each on 32 vCPUs (AMD EPYC, Intel Xeon).", "final r²SCAN single point without spin, in VASP, 11 runs (108 to 109 atoms): 438 to 1,456 s each on 32 vCPUs (AMD EPYC, Intel Xeon).", "final r²SCAN single point with spin, in VASP, 3 runs (108 atoms): 1,522 to 1,718 s each on 32 vCPUs (AMD EPYC, Intel Xeon).", "r²SCAN single points with and without spin, in VASP, 8 runs (108 to 109 atoms): 395 to 920 s each on 16 vCPUs (AMD EPYC, Intel Xeon).", "final PBEsol single point without spin, in VASP, 11 runs (108 to 109 atoms): 243 to 477 s each on 32 vCPUs (AMD EPYC, Intel Xeon).", "final RPBE single point without spin, in VASP, 11 runs (108 to 109 atoms): 302 to 542 s each on 32 vCPUs (AMD EPYC, Intel Xeon).", "r²SCAN relaxation of the glass with its guest taken out, in VASP, 11 runs (108 atoms): 462 to 1,053 s each on 16 vCPUs (AMD EPYC, Intel Xeon).", "r²SCAN single points, saddles and vibrations along the guest's chains of hops, in VASP, 3 runs (109 atoms): 4,919 to 11,420 s each on 32 vCPUs (AMD EPYC).", "the guest in the host's atoms' places, on the learned potential PET-MAD-S 1.6, 3 runs (109 atoms): 740 to 782 s each on 32 vCPUs (AMD EPYC).", "r²SCAN single points of the guest's gas or crystal, in VASP (2 atoms): 238 s on 16 vCPUs (Intel Xeon).", "PBEsol single points of the guest's gas or crystal, in VASP (2 atoms): 214 s on 16 vCPUs (AMD EPYC).", "RPBE single points of the guest's gas or crystal, in VASP (2 atoms): 328 s on 16 vCPUs (AMD EPYC)."]}